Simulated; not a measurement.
{"material": "CoAl(110) on NbN(001) (rock salt structure)", "family": "metal films on conducting carbides and nitrides", "design": {"metal": "CoAl(110)", "substrate": "NbN(001)"}, "interface": "CoAl(110) on NbN(001) (rock salt structure)", "metal_structure": "caesium chloride", "model": "A clean film on a clean face, at 0 K. It is strained to a common cell with at least six of its atoms to a layer, and never to a smaller one or a multiple of that, even where the two lattices match, so it usually meets the face at many different sites. The work of adhesion is the work to part them, or twice the metal's surface energy if that is less. The contact angle follows from it by the Young–Dupré equation.", "method": "r²SCAN+rVV10 with PAW at 450 eV, in the DFT code. The learned potential PET-MAD searched for the face's reconstruction and the film's placing, and DFT relaxed the lowest that it found, with the ceramic's lower half held and the film's outer layers rigid. There is no dipole correction. Each material's crystal and surface energy, and an insulator's band edges, were calculated once beforehand, and aren't among this design's timed runs.", "check_against_measurements": {"summary": "The work of adhesion was compared with published wetting, mostly read at second hand (Samsonov 1980, Xiao 1996, Nicholas 1998, Frage 2002, and others). Nearly all is of liquid drops, whose works were divided by 0.78, the median ratio of the liquids' measured tensions to the calculated surface energies. Only six pairs on these crystals were scored, too few for a verdict. Changes between Ag, Cu, Co and Ni on TiN were 0.89 J/m² off, against 1.68 for predicting none. The one change of substrate was 2.7 J/m² off, against a single doubtful angle for Co on ZrN, so the least change is supported only for a change of metal. On TiN and TiC, Ag, Cu, Co and Sn came out 0.5 to 1.2 J/m² too high. Pairs that reacted in the laboratory or were disputed were left out, though some are allowed here, such as Co on TiC. The angle was not scored, and the height is unchecked. Those six are all on the rock salt structure. Two that were found later, Cu on Mo₂C and Ag on Ti₂SnC, were missed by 0.1 and 0.2 J/m². The second was calculated to wet fully, so its value is just twice silver's surface energy. The other structures are unchecked, as are films of Sb, Bi and compounds.", "properties": {"work of adhesion": {"bar": "missed, with an error in a change of 1.30 J/m² where at most 0.45 was allowed, on 4 independent changes where 8 were needed", "least_change_taken_as_resolved": "1.5 J/m²"}}}, "warnings": ["The film is perfectly ordered, and none of its elements is let gather at a face. Its contact angle is only formal."], "work_of_adhesion_J_per_m2": 2.55, "work_to_part_J_per_m2": 2.55, "work_to_part_before_sides_relax_J_per_m2": 4.84, "work_to_part_by_PET_MAD_J_per_m2": 1.79, "given_back_as_sides_relax_J_per_m2": {"film": 0.5, "ceramic": 1.79}, "contact_angle_degrees": 93, "metal_surface_energy_J_per_m2": 2.67, "ceramic_surface_energy_mean_of_both_faces_J_per_m2": 1.52, "first_layer_above_highest_ceramic_atom_angstrom": 2.11, "first_layer_to_nearest_ceramic_atom": {"Al–N": {"least_angstrom": 2.75, "mean_angstrom": 3.04, "film_atoms": 5, "film_atoms_near_the_least": 2, "near_means_within_angstrom": 0.35}, "Al–Nb": {"least_angstrom": 2.76, "mean_angstrom": 2.85, "film_atoms": 5, "film_atoms_near_the_least": 5, "near_means_within_angstrom": 0.35}, "Co–N": {"least_angstrom": 1.96, "mean_angstrom": 2.9, "film_atoms": 5, "film_atoms_near_the_least": 1, "near_means_within_angstrom": 0.35}, "Co–Nb": {"least_angstrom": 2.39, "mean_angstrom": 2.49, "film_atoms": 5, "film_atoms_near_the_least": 4, "near_means_within_angstrom": 0.35}}, "in_the_top_angstrom_of_a_cell_of_the_bare_face": "1 N and 1 Nb", "area_angstrom2": 58.2, "film_principal_strains": [0.0482, -0.0117], "angle_as_laid_between_film_shortest_in_plane_bond_and_face_shortest_repeat_degrees": 7.1, "k_mesh": [4, 3, 1], "crystals": ["CoAl is indexed in Pm-3m, with a = 2.818 Å, as DFT relaxed it. It started from the Materials Project's entry mp-284, which PET-MAD relaxed first."], "structure_relaxed_by_PET_MAD": {"cell_angstrom": [[3.113, 6.227, 0.0], [-6.227, 6.227, 0.0], [0.0, 0.0, 26.421]], "elements": ["N", "N", "N", "N", "N", "N", "Nb", "Nb", "Nb", "Nb", "Nb", "Nb", "N", "N", "N", "N", "N", "N", "Nb", "Nb", "Nb", "Nb", "Nb", "Nb", "N", "N", "N", "N", "N", "N", "Nb", "Nb", "Nb", "Nb", "Nb", "Nb", "N", "N", "N", "N", "N", "N", "Nb", "Nb", "Nb", "Nb", "Nb", "Nb", "Al", "Al", "Al", "Al", "Al", "Co", "Co", "Co", "Co", "Co", "Al", "Al", "Al", "Al", "Al", "Co", "Co", "Co", "Co", "Co", "Al", "Al", "Al", "Al", "Al", "Co", "Co", "Co", "Co", "Co", "Al", "Al", "Al", "Al", "Al", "Co", "Co", "Co", "Co", "Co"], "positions_angstrom": [[-1.573, 4.677, 5.5], [-1.574, 7.791, 5.5], [-1.574, 10.904, 5.5], [-4.687, 7.791, 5.5], [1.54, 4.677, 5.5], [1.54, 7.791, 5.5], [-0.018, 9.346, 5.794], [-3.132, 6.233, 5.794], [-3.132, 9.346, 5.794], [3.095, 6.233, 5.794], [-0.018, 3.12, 5.794], [-0.018, 6.233, 5.794], [-3.114, 3.114, 7.846], [-3.114, 6.227, 7.846], [-3.114, 9.34, 7.846], [0.0, 0.0, 7.846], [-0.0, 3.114, 7.846], [-0.0, 6.227, 7.846], [-1.557, 4.67, 7.847], [-1.557, 7.784, 7.847], [-4.67, 4.67, 7.847], [-4.67, 7.784, 7.847], [1.557, 4.67, 7.847], [-1.557, 1.557, 7.847], [-1.515, 4.579, 10.13], [-1.579, 7.803, 10.128], [-4.742, 4.824, 10.144], [-4.565, 7.763, 10.157], [1.538, 4.688, 10.151], [-1.715, 1.606, 10.129], [-3.229, 3.212, 10.017], [-3.031, 6.169, 10.045], [-3.058, 9.402, 10.064], [-0.058, 0.158, 10.021], [0.008, 2.984, 10.065], [-0.08, 6.213, 10.046], [-3.133, 3.135, 12.093], [-3.049, 6.161, 12.126], [-3.154, 9.311, 12.185], [-6.24, 6.247, 12.261], [0.065, 3.138, 12.183], [-0.051, 6.288, 12.123], [-1.505, 4.678, 12.69], [-1.599, 7.775, 12.705], [-4.719, 4.532, 12.364], [-4.566, 7.701, 12.563], [1.456, 4.765, 12.562], [-1.513, 1.721, 12.354], [-3.39, 9.942, 14.893], [-5.314, 13.666, 14.983], [-0.914, 11.232, 14.993], [-2.832, 14.962, 14.89], [-4.671, 18.672, 15.032], [-7.489, 14.948, 14.954], [-3.112, 12.451, 14.198], [-4.966, 16.171, 14.948], [-0.642, 13.754, 14.918], [-5.583, 11.145, 14.919], [-2.494, 8.096, 16.944], [-4.327, 11.824, 16.882], [-6.225, 15.559, 16.956], [-1.898, 13.072, 16.882], [-3.733, 16.796, 16.942], [-2.175, 10.574, 16.976], [-4.049, 14.318, 16.972], [-5.929, 18.055, 16.974], [-1.555, 15.561, 16.936], [-6.523, 13.065, 16.971], [-3.423, 9.953, 18.929], [-5.291, 13.689, 18.929], [-0.932, 11.198, 18.929], [-2.8, 14.934, 18.929], [-4.668, 18.67, 18.929], [-7.47, 14.934, 18.929], [-3.111, 12.444, 18.929], [-4.979, 16.18, 18.929], [-0.62, 13.689, 18.929], [-5.602, 11.198, 18.929], [-2.489, 8.085, 20.921], [-4.357, 11.821, 20.921], [-6.225, 15.557, 20.921], [-1.866, 13.066, 20.921], [-3.734, 16.802, 20.921], [-2.177, 10.576, 20.921], [-4.045, 14.312, 20.921], [-5.913, 18.048, 20.921], [-1.555, 15.557, 20.921], [-6.536, 13.066, 20.921]]}, "structure_relaxed_by_DFT": {"cell_angstrom": [[3.113, 6.227, 0.0], [-6.227, 6.227, 0.0], [0.0, 0.0, 26.421]], "elements": ["N", "N", "N", "N", "N", "N", "Nb", "Nb", "Nb", "Nb", "Nb", "Nb", "N", "N", "N", "N", "N", "N", "Nb", "Nb", "Nb", "Nb", "Nb", "Nb", "N", "N", "N", "N", "N", "N", "Nb", "Nb", "Nb", "Nb", "Nb", "Nb", "N", "N", "N", "N", "N", "N", "Nb", "Nb", "Nb", "Nb", "Nb", "Nb", "Al", "Al", "Al", "Al", "Al", "Co", "Co", "Co", "Co", "Co", "Al", "Al", "Al", "Al", "Al", "Co", "Co", "Co", "Co", "Co", "Al", "Al", "Al", "Al", "Al", "Co", "Co", "Co", "Co", "Co", "Al", "Al", "Al", "Al", "Al", "Co", "Co", "Co", "Co", "Co"], "positions_angstrom": [[-1.573, 4.677, 5.5], [-1.574, 7.791, 5.5], [-1.574, 10.904, 5.5], [-4.687, 7.791, 5.5], [1.54, 4.677, 5.5], [1.54, 7.791, 5.5], [-0.018, 9.346, 5.794], [-3.132, 6.233, 5.794], [-3.132, 9.346, 5.794], [3.095, 6.233, 5.794], [-0.018, 3.12, 5.794], [-0.018, 6.233, 5.794], [-3.114, 3.114, 7.846], [-3.114, 6.227, 7.846], [-3.114, 9.34, 7.846], [0.0, 0.0, 7.846], [0.0, 3.114, 7.846], [0.0, 6.227, 7.846], [-1.557, 4.67, 7.847], [-1.557, 7.784, 7.847], [-4.67, 4.67, 7.847], [-4.67, 7.784, 7.847], [1.557, 4.67, 7.847], [-1.557, 1.557, 7.847], [-1.546, 4.642, 10.095], [-1.572, 7.76, 10.104], [-4.822, 4.873, 10.025], [-4.616, 7.788, 10.134], [1.555, 4.67, 10.118], [-1.764, 1.687, 9.984], [-3.296, 3.251, 10.074], [-3.128, 6.144, 10.092], [-3.01, 9.398, 10.124], [-0.125, 0.193, 10.135], [-0.048, 2.984, 10.124], [0.034, 6.24, 10.083], [-3.103, 3.108, 12.117], [-3.038, 6.21, 12.132], [-3.156, 9.31, 12.219], [-6.218, 6.208, 12.334], [0.049, 3.165, 12.207], [-0.066, 6.236, 12.131], [-1.547, 4.674, 12.75], [-1.57, 7.762, 12.736], [-4.701, 4.556, 12.205], [-4.571, 7.745, 12.574], [1.457, 4.73, 12.61], [-1.459, 1.613, 12.177], [-3.342, 9.918, 14.893], [-5.27, 13.673, 14.947], [-0.87, 11.216, 14.944], [-2.814, 14.958, 14.902], [-4.632, 18.677, 15.027], [-7.44, 14.921, 14.937], [-3.053, 12.416, 14.291], [-4.938, 16.195, 14.946], [-0.627, 13.748, 14.868], [-5.528, 11.14, 14.872], [-2.47, 8.095, 16.918], [-4.295, 11.836, 16.849], [-6.194, 15.565, 16.94], [-1.864, 13.071, 16.846], [-3.69, 16.808, 16.923], [-2.143, 10.583, 16.93], [-4.02, 14.326, 16.943], [-5.894, 18.052, 16.942], [-1.523, 15.566, 16.913], [-6.491, 13.079, 16.942], [-3.393, 9.964, 18.9], [-5.261, 13.7, 18.9], [-0.902, 11.21, 18.9], [-2.77, 14.946, 18.9], [-4.638, 18.682, 18.9], [-7.44, 14.946, 18.9], [-3.081, 12.455, 18.9], [-4.949, 16.191, 18.9], [-0.59, 13.7, 18.9], [-5.572, 11.21, 18.9], [-2.458, 8.096, 20.893], [-4.327, 11.832, 20.893], [-6.195, 15.568, 20.893], [-1.836, 13.078, 20.893], [-3.704, 16.814, 20.893], [-2.147, 10.587, 20.893], [-4.015, 14.323, 20.893], [-5.883, 18.059, 20.893], [-1.524, 15.568, 20.893], [-6.506, 13.078, 20.893]]}, "notes_on_the_results": {"warnings": ["The ceramic's top, from which the height is taken, is at its highest Nb, and 0.26 Å above the bare face's. Of the atoms in its outer 1 Å, 4 of 6 Nb have risen by 0.45 to 0.63 Å and 5 of 6 N have sunk by 0.26 to 0.32 Å. The rest have kept their heights within 0.1 Å."]}, "run_times": ["search of a film's placings with PET-MAD (88 atoms): 94 s on 16 vCPUs (AMD EPYC).", "r²SCAN+rVV10 relaxation of a slab, 5 runs (40 to 88 atoms): 29 to 330 s each on 16 vCPUs (AMD EPYC, Intel Xeon)."]}